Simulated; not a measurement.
{"formula": "Sr3O(CO4)", "space_group": "I4/mcm", "property": "point defect", "of": {"defect": "Ba on Sr's site", "site": ["Sr", "4a", 0, 0, 0.25]}, "method": {"name": "r²SCAN supercell at one k-point, searched from several starting structures in PBEsol, corrected for its size, and set against HSE06's band edges", "program": "VASP 6.6.1, with our DFT code for the band edges and the permittivity, and pydefect 0.10.1 for the correction"}, "notes": ["The remaining notes are on the crystal's structure and ground state.", "The gap in r²SCAN is typically 20 to 30% too narrow, by our tests."], "caution": "Some of these results are doubtful; see the notes after them.", "values": {"host_band_gap_eV": 6.58, "stable_charges": [0, -1, -2], "further_charges_may_be_stable": true, "transition_levels": [{"charges": "0/-1", "above_valence_band_eV": null, "below_conduction_band_eV": null}, {"charges": "-1/-2", "above_valence_band_eV": null, "below_conduction_band_eV": null}], "formation_energy_with_fermi_level_at_valence_band_top_eV": {"0": 0.45, "-1": null, "-2": 13.12}, "formation_energy_with_fermi_level_in_mid_gap_eV": 0.45, "growth_for_these_energies": {"favours_the_defect": "most", "chemical_potentials_from_elements_at_0_K_eV": {"Ba": -4.79, "Sr": -4.85}, "in_equilibrium_with": ["the phases into which the crystal would decompose, in its place", "solid SrCO₃ from the Materials Project", "solid BaCO₃ from the Materials Project"]}, "unpaired_electrons": {"0": 0, "-1": 1, "-2": 2}}, "structure": {"cell": {"a": 6.816, "c": 10.023}, "sites": [["Sr", "4a", 0, 0, 0.25], ["Sr", "8h", 0.1814, 0.6814, 0], ["C", "4b", 0, 0.5, 0.25], ["O", "4c", 0, 0, 0], ["O", "16l", 0.1182, 0.6182, 0.3328]], "relaxed_in": "r²SCAN", "starting_structure": "a guess, made by putting other elements into a known structure and scaling its cell"}, "ground_state": {"method": "r²SCAN", "program": "our DFT code", "energy_above_hull_meV_per_atom": 71, "magnetic_order": "none"}, "notes_on_the_results": {"notes": ["Charges from +2 to −4 were calculated, in a supercell of 72 atoms whose images lie 9.6 Å apart. There, at one mean-value k-point, away from Γ, VASP relaxed 29 defect structures with PBEsol, and then, with r²SCAN, the best at each charge that the defect held. A relaxation stops, often at its first step in the second functional, once it is predicted to gain under 4 meV more in the first or 8 meV in the second, and that gain is counted. One that runs out of steps may have up to 50 meV left. The size correction (after Kumagai and Oba) uses a static permittivity of 13.6 to 17.1 by axis. Of two sites it is on the one that is lowest at a charge of 0, by 0.34 eV in PBEsol. Its other charges were started only there, and on another site its levels may differ.", "Aligned by the mean electrostatic potential, HSE06's valence-band top lies 0.80 eV below r²SCAN's, and its conduction-band bottom 0.37 eV above r²SCAN's, whose gap is 5.41 eV with the supercell's settings. Unless it is said below, a deep level stays put while those edges move, so its depth changes by that edge's shift.", "The charges' crossing (+2/0) lies 0.43 eV above the valence-band top. It isn't clear whether one of its orbitals shifts with a band edge from r²SCAN to HSE06, which leaves its level (−1/−2) unsettled.", "At a charge of 0, it has 10 O at 2.59 to 2.93 Å, where Sr had 10 O at 2.51 to 2.85 Å. At a charge of −1, with one unpaired electron and 49% of the atoms' spin on one Ba and one Sr, it has 10 O at 2.64 to 3.07 Å, where Sr had 10 O at 2.51 to 2.85 Å. At a charge of +2, it has 9 O at 2.44 to 3.02 Å, where Sr had 10 O at 2.51 to 2.85 Å (of which 1 O is now 3.07 Å away), and one O atom has moved 1.4 Å off its site, and two O have formed a bond of 1.51 Å. At a charge of −2, with two unpaired electrons and 37% of the atoms' spin on one Ba, it has 10 O at 2.67 to 3.17 Å, where Sr had 10 O at 2.51 to 2.85 Å. At a charge of +1 the defect has the localised hole. 41% of its orbital is on one O, with 41% on another O and 8% on one Ba, up to 4.9 Å away. The first O's 5 bonds to Sr, of 2.43 to 2.52 Å, lengthen by 0.05 Å, and its bond to Ba, of 2.60 Å, shortens by 0.06 Å.", "These energies put the crystal 71 meV per atom above its competing phases of other formulas, so it is taken as level with them, which narrows the chemical potentials' range or fixes them.", "The following capture's numbers are only for information, and aren't settled, since the energy of one of its two charges isn't. At a charge of +1 the defect can capture an electron from the conduction-band bottom, which frees 5.88 eV. The atoms then move, by 2.0 amu^½ Å in mass-weighted distance, and give 0.78 eV to phonons, so the emission peaks at 5.10 eV. Of that relaxation, 0.45 eV is the correction for the cell's size, mostly for the ions' polarisation beyond it. The motion and its forces are only those within the cell. By the forces that set off that motion, the phonons' mean energy is 49 meV, and so the Huang–Rhys factor is 16. That makes the band 0.46 eV wide at half its height in the cold, and 0.53 eV at 300 K. The two states' parabolas cross 8.3 eV up, which is the classical barrier to capture without light. Any error in HSE06's gap passes into these energies.", "A hole traps itself beside it by 0.70 eV, and in the perfect crystal by 0.57 eV, so the defect hardly binds it, and the energy and levels at a charge of +1 aren't counted. Whether a charge more positive than 0 is stable isn't known, since that turns on an energy that this method can't give.", "These numbers aren't settled, and are only for information. With the Fermi level at the valence-band top, the formation energy came out at −0.40 eV at a charge of +2, −0.25 eV at +1 and 6.70 eV at −1. A localised carrier's energy is from an orbital of the distorted cell without it, and moves with its band edge from r²SCAN to HSE06. Counted from the valence-band top, the runs put the level (+2/+1) at 0.15 eV, the level (+1/0) at 0.70 eV, the level (0/−1) at 6.24 eV and the level (−1/−2) at 6.42 eV.", "With the Fermi level at the valence-band top, the formation energy is 28.26 eV at a charge of −4. By these runs that charge is never stable, and in a larger cell the defect may not keep it.", "O₂ is taken as no richer than at 1000 K and 1 bar, and all else is at 0 K. With the Fermi level less than 0.02 eV below the conduction-band bottom its energy is below zero, so it would form until it had pushed the Fermi level back. No growth is in equilibrium with so unstable a crystal. Its own atoms' chemical potentials are on average 0.07 eV higher than those that are used, and one element's may be many times that, which would shift the formation energies, but not the levels.", "Each charge's spin was chosen at a k-point that splits degenerate levels, and in PBEsol unless another came close there, so a higher one may be the true one. An electron that might trap itself beside it wasn't sought. This Ba has its usual valence at a charge of 0, so at −2 the last electrons may be trapped on the host's atoms beside it. This Ba has no valence electron left to give once the defect's charge is 0, so at +2 the further holes are on the host's atoms. Only the nearest neighbours are listed, so longer bonds may be left out. HSE06 often makes so wide a gap too narrow, by a few tenths of an eV or, in the widest, by over 2 eV, so levels may lie further from one edge or both than is given, and one just inside the true gap may be missed. The edges' error also passes into the formation energies of charged states, and of those with a shallow or localised carrier."], "on_the_method": {"known_error": "This sort of defect wasn't checked systematically, but donors' levels deeper than 0.1 eV were 0.4 eV from measured ones on average, and anion vacancies' 0.6 eV; formation energies were 0.5 eV off for Schottky and Frenkel pairs, nearly all in halides, and a like calculation of neutral oxygen vacancies was 0.8 eV off."}}, "run_times": {"this_property": ["Our DFT code, r²SCAN single point (18 atoms, 75 k-points): 6 s on 4 vCPUs (Intel Xeon).", "Our DFT code, HSE06 single point with band energies (18 atoms, 3×3×3 k-mesh, bands at 2 k-points): 27 s on 16 vCPUs (AMD EPYC).", "Our DFT code, r²SCAN single point with band energies (18 atoms, 75 k-points, bands at 4 k-points): 13 s on 4 vCPUs (Intel Xeon).", "Our DFT code, r²SCAN DFPT Γ-point phonons, permittivity and Born charges with their ground state (18 atoms, 75 k-points, further k-points of its own for the field's response): 41 s on 16 vCPUs (Intel Xeon).", "pydefect, finite-size charge corrections, 38 runs: 2 to 8 s each on 4 vCPUs (AMD EPYC), summing to 1.9 min.", "Its runs, timed or not, include those on the perfect crystal, and any on an element, but not those behind its hull of competing phases."]}}